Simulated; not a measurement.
{"formula": "RhSbS3", "space_group": "Pnma", "property": "point defect", "of": {"defect": "interstitial H"}, "method": {"name": "HSE06 supercell at one k-point, with the atoms held where r²SCAN left them after a search in PBEsol, and corrected for its size", "program": "VASP 6.6.1, with our DFT code for the band gap and the permittivities, our DFT code for the step to the valence-band top, and pydefect 0.10.1 for the correction", "known_error": "Hydrogen's levels were 0.09 eV from measured ones on average in eight semiconductors. Any check of this hybrid's levels against measurement, here or in the notes, used r²SCAN's step from the supercell's highest filled level to the valence-band top. None was repeated with the hybrid's own step, which is used here. That step is calculated in our DFT code, and is taken to be the same in VASP."}, "notes": ["Charges from +1 to −1 were calculated, in a supercell of 60 atoms whose images lie 9.5 Å apart. There, at one mean-value k-point, away from Γ, VASP relaxed twelve defect structures with PBEsol, and then, with r²SCAN, the best at each charge that the defect held. A relaxation stops, often at its first step in the second functional, once it is predicted to gain under 4 meV more in the first or 8 meV in the second, and that gain is counted. One that runs out of steps may have up to 50 meV left. The size correction (after Kumagai and Oba) uses a static permittivity of 17 to 46 by axis.", "Only its likeliest places were calculated, so a lower one may have been missed. Only the nearest neighbours are listed, so longer bonds may be left out."], "caution": "Some of these results are doubtful; see the notes after them.", "structure": {"cell": {"a": 8.754, "b": 3.666, "c": 12.498}, "sites": [["Rh", "4c", 0.1637, 0.25, 0.048], ["Sb", "4c", 0.0108, 0.25, 0.6697], ["S", "4c", 0.1745, 0.25, 0.4948], ["S", "4c", 0.2989, 0.25, 0.2109], ["S", "4c", 0.4952, 0.25, 0.6014]], "relaxed_in": "r²SCAN", "starting_structure": "a calculated one from the Alexandria database"}, "values": {"host_band_gap_eV": 1.24, "stable_charges": [1, -1], "further_charges_may_be_stable": true, "transition_levels": [{"charges": "+1/-1", "above_valence_band_eV": 1.13, "below_conduction_band_eV": 0.11}]}, "ground_state": {"method": "r²SCAN", "program": "our DFT code", "energy_above_hull_meV_per_atom": 12, "magnetic_order": "none"}, "notes_on_the_results": {"notes": ["VASP then ran HSE06 on three of the defect's structures and on the perfect cell, with the atoms held. Those are the states that were stable in r²SCAN or might become so, and the hybrid hasn't tested any other charge. The valence-band top is the perfect cell's highest level, moved by HSE06's own step from its k-point to the true top, and the gap of 1.2 eV is HSE06's by our DFT code. These values leave out spin–orbit coupling, which hardly changes the ground state's gap. The step from the perfect cell's highest filled level to the valence-band top is 0.38 eV, by two HSE06 runs in our DFT code on r²SCAN's structures: the perfect supercell at its one k-point, and the crystal's own cell on a k-mesh. Having only one k-point shifts that level, usually downwards through the exact exchange, and counting the step from it cancels that error.", "As the Fermi level rises through the gap, the defect's charge goes from +1 to −1. (+1/−1) lies 1.13 eV above the valence-band top and 0.11 eV below the conduction-band bottom. It takes more than one electron at once, but there the charge 0 lies 0.10 eV higher by a hydrogen-like estimate, so near that a negative U isn't shown.", "Counting from the valence-band top, the study from r²SCAN's energies, in the same gap, has (+1/−1) at 1.08 eV.", "At a charge of +1, it has 1 S at 1.34 Å. At a charge of −1, it has 1 S at 1.69 Å and 1 Sb at 1.86 Å.", "The level (+1/−1) lies so near the conduction-band bottom that the charge −1 may not be stable.", "The remaining notes are on the crystal's structure and ground state.", "Without spin–orbit coupling, a narrow gap in r²SCAN of a compound of Sb, Te, Hg or Tl can be too wide as well as too narrow."]}, "run_times": {"this_property": ["Our DFT code, r²SCAN single point (20 atoms, 30 k-points): 11 s on 4 vCPUs (Intel Xeon).", "Our DFT code, HSE06 single point with band energies (20 atoms, 48 k-points, bands at 6 k-points): 90 s on 32 vCPUs (AMD EPYC).", "Our DFT code, HSE06 single point (20 atoms, 48 k-points): 70 s on 32 vCPUs (AMD EPYC).", "Our DFT code, r²SCAN single point with band energies (20 atoms, 48 k-points, bands at 4 k-points): 37 s on 4 vCPUs (Intel Xeon).", "Our DFT code, r²SCAN DFPT Γ-point phonons, permittivity and Born charges with their ground state (20 atoms, 60 k-points, further k-points of its own for the field's response): 1.9 min on 16 vCPUs (AMD EPYC).", "pydefect, finite-size charge corrections, 14 runs: 2 to 3 s each on 4 vCPUs, summing to 29 s.", "Our DFT code, HSE06 single point of the perfect supercell for the step to the valence-band top (60 atoms, 1 k-point): 20 s on 16 vCPUs (Intel Xeon).", "Our DFT code, HSE06 single point with band edges for the step to the valence-band top (20 atoms, 42 k-points): 36 s on 16 vCPUs (Intel Xeon).", "Its runs, timed or not, include those on the perfect crystal, and the semilocal search for the defect's structures."]}}